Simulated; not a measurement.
{"formula": "CrZrO4", "space_group": "P1", "property": "effective masses", "method": {"name": "r²SCAN+U without spin–orbit coupling or phonons, as the bare bands' conductivity masses, averaged over each edge's carriers at 300 K", "program": "The DFT code and BoltzTraP2 26.3.1"}, "notes": ["A carrier's mass is the harmonic mean over directions.", "The distance to the next band is the least at one k-point, among the states within 0.1 eV of the edge.", "A density-of-states mass is that of one band with both spins which would hold as many carriers.", "The moments are held in their order, which a real crystal may have lost at 300 K. Another order, even of nearly the same energy, can halve or double a heavy mass.", "These masses can depend strongly on the U, and with the same U two codes differed by a quarter in one of our tests. Real carriers in such a crystal may hop as small polarons, which are left out.", "Coordinates of k are in the reciprocal axes of the conventional cell.", "The remaining notes are on the crystal's structure and ground state.", "r²SCAN+U can choose the wrong magnetic order, or give one to a crystal that really has none."], "caution": "Some of these results are doubtful; see the notes after them.", "structure": {"cell": {"a": 4.735, "b": 4.859, "c": 11.588, "alpha": 90.51, "beta": 90.6, "gamma": 90.01}, "sites": [["Cr", "1a", 0, 0, 0], ["Cr", "1a", 0.0017, 0.5059, 0.1442], ["Cr", "1a", 0.504, 0.9711, 0.5004], ["Cr", "1a", 0.5254, 0.4897, 0.6439], ["Zr", "1a", 0.0117, 0.4672, 0.409], ["Zr", "1a", 0.0251, 0.9939, 0.7351], ["Zr", "1a", 0.494, 0.497, 0.9089], ["Zr", "1a", 0.5083, 0.0104, 0.2354], ["O", "1a", 0.2276, 0.8232, 0.8823], ["O", "1a", 0.23, 0.3301, 0.2624], ["O", "1a", 0.2363, 0.2969, 0.0241], ["O", "1a", 0.2366, 0.7991, 0.1221], ["O", "1a", 0.2834, 0.7873, 0.6213], ["O", "1a", 0.2947, 0.3198, 0.7611], ["O", "1a", 0.2914, 0.2979, 0.5211], ["O", "1a", 0.2932, 0.8263, 0.386], ["O", "1a", 0.7294, 0.6435, 0.7582], ["O", "1a", 0.7318, 0.1457, 0.3833], ["O", "1a", 0.7349, 0.1656, 0.6243], ["O", "1a", 0.743, 0.6755, 0.5219], ["O", "1a", 0.7849, 0.6753, 0.0185], ["O", "1a", 0.7852, 0.1765, 0.1236], ["O", "1a", 0.7921, 0.1467, 0.8864], ["O", "1a", 0.7907, 0.649, 0.2569]], "relaxed_in": "r²SCAN+U (U = 1 eV on Cr)", "starting_structure": "a calculated one from the Materials Project"}, "values": {"electron_mass_mₑ": 14, "electron_masses_by_direction_mₑ": {"at 11° from the normal to the ac plane": 10, "at 13° from the normal to the bc plane": 13, "at 15° from c": 22}, "electron_density_of_states_mass_mₑ": 7.6, "effective_density_of_conduction_states_at_300_K_per_cm3": 5.3e+20, "conduction_bottom_at": "near k = (−0.08, 0.06, 0.44)", "distance_to_the_next_conduction_band_of_its_spin_eV": 0.01, "distance_to_the_conduction_bottom_of_the_other_spin_eV": 1.58, "hole_mass_mₑ": 8.8, "hole_masses_by_direction_mₑ": {"at 19° from [1−10]": 4.8, "at 20° from [110]": 9.5, "at 10° from the normal to the ab plane": 35}, "hole_density_of_states_mass_mₑ": 5.3, "effective_density_of_valence_states_at_300_K_per_cm3": 3.1e+20, "valence_top_at": "zone-boundary point k = (0.5, 0, −0.5)", "distance_to_the_next_valence_band_of_its_spin_eV": 0.02, "distance_to_the_valence_top_of_the_other_spin_eV": 0.92}, "ground_state": {"method": "r²SCAN+U", "program": "dft", "energy_above_hull_meV_per_atom": 78, "magnetic_order": "ferromagnetic"}, "notes_on_the_results": {"notes": ["HSE06 puts the conduction bottom at zone-boundary point k = (0, 0, 0.5), so the electrons' masses may differ from these.", "The gap of these bands, 0.79 eV, is well under HSE06's, 2.40, but HSE06 can overstate the gaps of such compounds, so either may be the nearer.", "The remaining notes are on the crystal's structure and ground state.", "In our tests on oxides of tetravalent or pentavalent Cr, so narrow a gap in r²SCAN with a U was typically a quarter of HSE06's. So it may be several times too narrow, though the only one that we could set against measurement was too wide."], "on_the_method": {"known_error": "We have no test on magnets or on bands as narrow as its electrons' and holes', whose masses depend strongly on the functional and the U, and whose real carriers often hop as small polarons."}}, "run_times": {"this_property": ["r²SCAN+U single point with band energies, 6 runs (24 atoms, 144 k-points, spin-polarised): from 48 s (bands at 2 k-points) to 2.6 min (bands at 320 k-points) on 16 vCPUs (AMD EPYC), summing to 11 min.", "BoltzTraP2, band interpolation and Boltzmann transport (24 atoms, 10 bands, 485 irreducible k-points): 13 s on 4 vCPUs (AMD EPYC).", "Together these used 2.9 vCPU-hours."]}}